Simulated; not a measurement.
{"formula": "LaAu2", "space_group": "P6/mmm", "property": "surface energy and work function", "of": {"face": "(0 0 0 1)", "termination": "half a plane of Au, with La at 1.86 Å beneath it as cut"}, "method": {"name": "r²SCAN on a slab", "program": "dft", "known_error": "In our r²SCAN tests, work functions were 0.2 eV too low on average and up to 0.7 (37 faces of 16 crystals), and five elements' mean surface energies within 21% of measurement; compounds' are untested."}, "notes": ["The surface stress is rough: in our test on one face of a metal, it went from 0.8 to 1.9 N/m with the mesh and the thickness.", "The cut leaves half of one plane on each side, and a face that ends in a whole plane can have very different values.", "The cut breaks 30.6 La–Au (3.32 Å), 5.1 Au–Au (2.75 Å) and 5.1 La–La (3.72 Å) bonds per nm², for the two new faces together.", "The slab is bare and stoichiometric. A learned potential (PET-OMat) chose its cut and starting positions, from which r²SCAN relaxed it. A reconstruction may have been missed, and no other thickness was tried.", "The values leave out spin–orbit coupling."], "structure": {"cell": {"a": 4.757, "c": 3.721}, "sites": [["La", "1a", 0, 0, 0], ["Au", "2d", "1/3", "2/3", 0.5]], "relaxed_in": "r²SCAN", "starting_structure": "a calculated one from the Materials Project", "slab": {"atoms": 24, "thickness_A": 14.9, "surface_cell": {"a": 4.76, "b": 8.24, "gamma": 90.0}}}, "values": {"surface_energy_J_per_m2": 0.91, "work_function_eV": 3.89, "tensile_surface_stress_averaged_over_directions_N_per_m": 0.5, "outer_atoms_move_out_from_slab_middle_A": {"Au": -0.28}}, "ground_state": {"method": "r²SCAN", "program": "dft", "energy_above_hull_meV_per_atom": 0, "magnetic_order": "none"}, "notes_on_the_results": {"notes": ["Another cut of this face gives 0.99 J/m², as the mean of its two sides.", "The remaining notes are on the crystal's structure and ground state.", "The crystal's relaxation began in space group Imma with 6 atoms in the primitive cell, and ended within 0.03 Å of the higher symmetry of space group P6/mmm."]}, "run_times": {"this_property": ["The learned potential PET-OMat, first guess at the structure, which DFT may not use (3 atoms): 7 s on 4 vCPUs (Intel Xeon).", "The learned potential PET-OMat, screening and relaxations of candidate slabs, 3 runs (at most 112 atoms): from 23 s (1 face) to 2.3 min (12 faces) on 16 vCPUs, summing to 3.1 min.", "r²SCAN relaxation in a fixed cell, 4 runs (cell with vacuum): from 10 s (12 atoms, 64 k-points, 4 steps) to 34 s (24 atoms, 40 k-points, 3 steps) on 16 vCPUs (AMD EPYC), summing to 88 s.", "r²SCAN single point, 4 runs: from 15 s (6 atoms, 1,512 k-points) to 47 s (24 atoms, 84 k-points, cell with vacuum) on 16 vCPUs (AMD EPYC), summing to 1.9 min.", "r²SCAN single point, 4 runs: from 9 s (3 atoms, 2,592 k-points) to 43 s (12 atoms, 144 k-points, cell with vacuum) on 4 vCPUs (AMD EPYC), summing to 98 s.", "Together these used 1.8 vCPU-hours.", "These runs were for 4 cuts of its faces together."]}}